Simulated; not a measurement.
{"material": "WC on β-Ga₂O₃(100)", "family": "contacts to zinc oxide and gallium oxide", "design": {"semiconductor": "beta-Ga2O3", "face": "(100)", "contact": "WC"}, "name": "WC on β-Ga₂O₃(100)", "semiconductor": "beta-Ga2O3", "semiconductor_face": "(100)", "contact": "WC", "contact_structure": "WC type", "contact_space_group": "P-6m2", "spin": "none, so any magnetic order is left out", "terminating_element": null, "segregated_element": null, "method": "Periodic cells of alternating semiconductor and contact, each with two interfaces and its own orientation of the contact, which takes the strain. The learned potential PET-MAD chose each cell's endings and arrangement. The DFT code then relaxed all but the semiconductor's middle in r²SCAN (PAW, 480 eV). A barrier joins r²SCAN's Fermi level to the bulk's HSE06 band edges through the electrostatic potential in that middle. It and the interface energy are means of the cell's two interfaces. The interface energy is against the bulk semiconductor and the strained contact, whose strain energy is the learned potential's, at the chemical potentials given, which are in the middle of any range that is left free, and against the pure element for any added atoms. That with no reservoir has each cell at the potentials that favour it least, of those that the two crystals allow. A relaxation has settled once its forces are under 0.12 eV/Å and the next step promises under 0.03 eV, or once they are under 0.35 eV/Å and two steps have gained under 0.03 eV.", "check_against_measurements": {"summary": "This method failed its comparison with measurements on such contacts. Against published electron barriers of 28 contacts on ZnO and β-Ga₂O₃, it was 0.57 eV off (root mean square), and 0.28 eV too low on average. The difference between two contacts was 0.75 eV off, which is worse than the 0.25 eV of predicting none, as it makes barriers vary with the metal far more than measured ones do. Compounds and interface energies are unchecked. That comparison came before the search was made to favour stoichiometric faces, and a rerun of most of its cases was still worse than predicting none. The calculated gaps of ZnO and β-Ga₂O₃ are only 2.50 and 4.19 eV, against a measured 3.35 (as quoted in Allen's thesis, University of Canterbury, 2008) and 4.88 (as quoted by Mock et al., Physical Review B 96, 245205, 2017), so hole barriers are probably too low. So these values are this method's, and aren't known to be a real contact's.", "properties": {}}, "notes": ["every interface is clean and at 0 K; the search lets the outer 3 to 4 Å of each crystal mix, which for a reactive metal can take up most or all of the contact, as that may be only 11 Å thick", "the search is short and can miss the lowest arrangement, and the barriers have no image lowering or band bending", "the k-mesh is shifted to leave out the zone's centre, so states at a band's very edge aren't sampled; a negative barrier means that the Fermi level lies in the band, and its size is rough", "in choosing the cells, any more or less O than a stoichiometric face has was priced at whichever end of the semiconductor's range of chemical potentials favours it least"], "caution": "Some of these results are doubtful; see the notes after them.", "electron_barrier_eV": 0.33, "hole_barrier_eV": 3.86, "hse06_band_gap_eV": 4.19, "interface_energy_J_per_m2": 2.04, "interface_energy_with_no_reservoir_J_per_m2": 3.06, "values_are": "means over the cells", "cells_without_a_result": 0, "barrier_standard_error_eV": 0.25, "barrier_standard_error_is": "from the difference between a cell's two interfaces", "chemical_potentials_against_the_elements_eV": {"Ga": -2.61, "O": -1.74, "W": -0.23, "C": -0.23}, "cells": [{"contact_face": "(10-10)", "contact_strains_percent": [4.3, 2.4], "area_angstrom2": 35.3, "formula": "C22Ga33O53W24", "electron_barrier_eV": -0.0, "hole_barrier_eV": 4.19, "interface_energy_J_per_m2": 1.25, "rough_electron_barriers_at_the_semiconductors_upper_and_lower_faces_from_the_field_in_its_middle_eV": [-0.45, 0.44], "k_mesh": [6, 4, 1], "largest_force_eV_per_angstrom": 0.083, "relaxation_settled": true, "thickest_mixed_layer_angstrom": 0.0, "contact_atoms": 46, "contact_atoms_over_3.6_angstrom_from_the_semiconductors": 28, "structure_from_the_learned_potential": {"lattice_angstrom": [[0.0, 5.808, 0.0], [-6.077, 0.0, 0.0], [1.521, 1.33, 40.155]], "species": ["C", "C", "C", "C", "W", "W", "W", "W", "C", "C", "O", "O", "O", "O", "O", "Ga", "Ga", "Ga", "Ga", "O", "O", "O", "O", "Ga", "Ga", "Ga", "Ga", "O", "O", "O", "O", "O", "O", "O", "O", "Ga", "Ga", "Ga", "Ga", "O", "O", "O", "O", "Ga", "Ga", "Ga", "Ga", "O", "O", "O", "O", "O", "O", "O", "O", "Ga", "Ga", "Ga", "Ga", "O", "O", "O", "O", "Ga", "Ga", "Ga", "Ga", "O", "O", "O", "O", "O", "O", "O", "Ga", "Ga", "O", "Ga", "Ga", "O", "O", "O", "O", "Ga", "Ga", "O", "O", "O", "O", "Ga", "Ga", "Ga", "O", "O", "O", "O", "W", "W", "W", "W", "C", "C", "C", "C", "W", "W", "W", "W", "C", "C", "C", "C", "W", "W", "W", "W", "C", "C", "C", "C", "W", "W", "W", "W", "C", "C", "C", "C", "W", "W", "W", "W"], "cartesian_positions_angstrom": [[-1.51, 0.024, -14.935], [-4.558, 0.023, -14.935], [-1.51, 2.929, -14.86], [-4.557, 2.928, -14.861], [-1.553, 1.458, -13.249], [-4.512, 1.459, -13.25], [-1.552, 4.4, -13.247], [-4.512, 4.398, -13.248], [-3.035, 0.022, -12.814], [-3.032, 2.929, -12.743], [-6.068, 0.022, -12.65], [-1.454, 1.59, -11.017], [-4.616, 1.591, -11.018], [-1.453, 4.264, -10.999], [-4.618, 4.262, -11.0], [-6.077, 2.925, -10.9], [-3.04, 2.926, -10.789], [-1.491, 0.027, -10.016], [-4.579, 0.026, -10.017], [-3.035, 0.047, -9.032], [-6.073, 0.059, -8.97], [0.0, 2.911, -8.952], [-3.038, 2.902, -8.924], [-4.572, 2.925, -7.862], [-1.504, 2.925, -7.861], [-3.038, 5.75, -7.046], [0.001, 5.744, -7.028], [-4.552, 4.538, -7.014], [-1.522, 4.538, -7.014], [-4.552, 1.342, -6.907], [-1.522, 1.342, -6.907], [-3.038, 0.151, -5.074], [0.001, 0.152, -5.071], [-3.038, 2.77, -4.931], [0.0, 2.77, -4.931], [-1.519, 1.561, -4.864], [-4.557, 1.561, -4.864], [-3.038, 4.38, -4.054], [0.0, 4.38, -4.054], [-1.519, 4.423, -3.02], [-4.557, 4.423, -3.02], [-1.519, 1.426, -2.931], [-4.557, 1.426, -2.931], [0.0, 1.469, -1.897], [-3.038, 1.469, -1.897], [-1.519, 4.288, -1.087], [-4.557, 4.288, -1.087], [0.0, 3.079, -1.02], [-3.038, 3.079, -1.02], [0.0, 5.69, -0.913], [-3.038, 5.69, -0.913], [-1.519, 4.504, 0.913], [-4.557, 4.504, 0.913], [-1.519, 1.308, 1.02], [-4.557, 1.308, 1.02], [0.0, 0.099, 1.087], [-3.038, 0.099, 1.087], [-1.519, 2.918, 1.897], [-4.557, 2.918, 1.897], [0.0, 2.961, 2.931], [-3.038, 2.961, 2.931], [0.0, 5.772, 3.02], [-3.038, 5.772, 3.02], [-4.557, 0.006, 4.054], [-1.519, 0.006, 4.054], [0.0, 2.826, 4.864], [-3.038, 2.826, 4.864], [-4.557, 1.616, 4.931], [-1.519, 1.616, 4.931], [-4.558, 4.253, 5.098], [-1.517, 4.253, 5.098], [-0.0, 3.121, 6.881], [-3.038, 2.982, 6.928], [-3.039, 5.696, 7.0], [-1.596, 4.432, 7.044], [-4.483, 4.433, 7.044], [-0.001, 5.677, 7.331], [-6.075, 1.699, 7.984], [-3.036, 1.429, 8.024], [-4.521, 4.236, 8.983], [-1.559, 4.235, 8.983], [-4.6, 1.373, 9.041], [-1.473, 1.37, 9.042], [-0.003, 5.161, 9.263], [-3.04, 4.337, 10.128], [-3.039, 0.153, 10.986], [-3.039, 2.744, 11.036], [-0.002, 5.767, 11.013], [-0.002, 2.619, 11.096], [-4.489, 1.47, 11.125], [-1.591, 1.469, 11.126], [-0.001, 4.184, 12.042], [-4.574, 4.264, 13.094], [-1.506, 4.264, 13.094], [-4.554, 1.356, 13.104], [-1.52, 1.356, 13.104], [-4.561, 5.732, 14.543], [-1.515, 5.733, 14.543], [-4.56, 2.792, 14.548], [-1.516, 2.792, 14.548], [-3.035, 4.262, 15.332], [-6.073, 4.261, 15.354], [-3.036, 1.357, 15.356], [-6.074, 1.356, 15.362], [-3.035, 5.712, 16.99], [-3.035, 2.813, 16.992], [-6.073, 5.714, 16.995], [-6.073, 2.81, 16.996], [-1.516, 1.357, 17.827], [-4.553, 1.357, 17.826], [-1.515, 4.261, 17.824], [-4.554, 4.261, 17.824], [-4.552, 5.713, 19.48], [-1.514, 5.713, 19.481], [-4.552, 2.81, 19.48], [-1.514, 2.81, 19.481], [-3.034, 1.356, 20.305], [-6.07, 1.356, 20.305], [-3.034, 4.26, 20.305], [-6.07, 4.26, 20.306], [-6.067, 5.712, 21.961], [-3.034, 5.712, 21.961], [-6.067, 2.809, 21.961], [-3.034, 2.809, 21.961], [-4.552, 1.355, 22.78], [-1.513, 1.354, 22.777], [-4.551, 4.259, 22.784], [-1.513, 4.258, 22.79], [-1.512, 5.709, 24.431], [-4.551, 5.709, 24.458], [-1.512, 2.808, 24.432], [-4.551, 2.811, 24.459]]}, "structure_relaxed_in_r2scan": {"lattice_angstrom": [[0.0, 5.808, 0.0], [-6.077, 0.0, 0.0], [1.521, 1.331, 40.14]], "species": ["C", "C", "C", "C", "W", "W", "W", "W", "C", "C", "O", "O", "O", "O", "O", "Ga", "Ga", "Ga", "Ga", "O", "O", "O", "O", "Ga", "Ga", "Ga", "Ga", "O", "O", "O", "O", "O", "O", "O", "O", "Ga", "Ga", "Ga", "Ga", "O", "O", "O", "O", "Ga", "Ga", "Ga", "Ga", "O", "O", "O", "O", "O", "O", "O", "O", "Ga", "Ga", "Ga", "Ga", "O", "O", "O", "O", "Ga", "Ga", "Ga", "Ga", "O", "O", "O", "O", "O", "O", "O", "Ga", "Ga", "O", "Ga", "Ga", "O", "O", "O", "O", "Ga", "Ga", "O", "O", "O", "O", "Ga", "Ga", "Ga", "O", "O", "O", "O", "W", "W", "W", "W", "C", "C", "C", "C", "W", "W", "W", "W", "C", "C", "C", "C", "W", "W", "W", "W", "C", "C", "C", "C", "W", "W", "W", "W", "C", "C", "C", "C", "W", "W", "W", "W"], "cartesian_positions_angstrom": [[-1.52, 0.034, -14.92], [-4.556, 0.034, -14.92], [-1.518, 2.937, -14.889], [-4.558, 2.938, -14.89], [-1.582, 1.466, -13.258], [-4.495, 1.466, -13.258], [-1.582, 4.41, -13.258], [-4.494, 4.41, -13.258], [-3.038, 0.033, -12.669], [-3.038, 2.939, -12.722], [-6.077, 0.031, -12.64], [-1.441, 1.63, -10.958], [-4.636, 1.63, -10.958], [-1.442, 4.242, -10.94], [-4.635, 4.242, -10.94], [-6.077, 2.936, -10.812], [-3.038, 2.938, -10.769], [-1.508, 0.037, -10.03], [-4.569, 0.037, -10.03], [-3.039, 0.053, -8.985], [-6.077, 0.056, -8.954], [0.0, 2.917, -8.856], [-3.038, 2.915, -8.873], [-4.562, 2.94, -7.828], [-1.514, 2.94, -7.828], [-3.038, 5.754, -7.043], [0.0, 5.748, -7.04], [-4.552, 4.544, -6.944], [-1.524, 4.544, -6.944], [-4.551, 1.346, -6.863], [-1.526, 1.346, -6.863], [-3.038, 0.166, -5.022], [0.0, 0.164, -5.028], [-3.038, 2.77, -4.931], [0.0, 2.77, -4.931], [-1.519, 1.561, -4.864], [-4.557, 1.561, -4.864], [-3.038, 4.38, -4.054], [0.0, 4.38, -4.054], [-1.519, 4.423, -3.02], [-4.557, 4.423, -3.02], [-1.519, 1.426, -2.931], [-4.557, 1.426, -2.931], [0.0, 1.469, -1.897], [-3.038, 1.469, -1.897], [-1.519, 4.288, -1.087], [-4.557, 4.288, -1.087], [0.0, 3.079, -1.02], [-3.038, 3.079, -1.02], [0.0, 5.69, -0.913], [-3.038, 5.69, -0.913], [-1.519, 4.504, 0.913], [-4.557, 4.504, 0.913], [-1.519, 1.308, 1.02], [-4.557, 1.308, 1.02], [0.0, 0.099, 1.087], [-3.038, 0.099, 1.087], [-1.519, 2.918, 1.897], [-4.557, 2.918, 1.897], [0.0, 2.961, 2.931], [-3.038, 2.961, 2.931], [0.0, 5.772, 3.02], [-3.038, 5.772, 3.02], [-4.557, 0.006, 4.054], [-1.519, 0.006, 4.054], [0.0, 2.826, 4.864], [-3.038, 2.826, 4.864], [-4.557, 1.616, 4.931], [-1.519, 1.616, 4.931], [-4.561, 4.243, 5.056], [-1.516, 4.243, 5.056], [0.002, 3.103, 6.837], [-3.036, 2.986, 6.885], [-3.037, 5.696, 6.94], [-1.591, 4.435, 7.042], [-4.482, 4.435, 7.041], [0.003, 5.651, 7.281], [-6.075, 1.681, 7.956], [-3.036, 1.418, 8.015], [-4.51, 4.239, 8.948], [-1.564, 4.237, 8.948], [-4.604, 1.359, 8.98], [-1.469, 1.361, 8.981], [0.001, 5.133, 9.282], [-3.037, 4.326, 10.135], [-3.037, 0.165, 10.915], [-3.037, 2.711, 10.965], [0.002, 5.762, 11.001], [0.001, 2.631, 11.042], [-4.498, 1.463, 11.168], [-1.576, 1.463, 11.169], [0.001, 4.162, 12.09], [-4.54, 4.275, 13.064], [-1.535, 4.275, 13.065], [-4.546, 1.36, 13.08], [-1.527, 1.36, 13.08], [-4.556, 5.734, 14.538], [-1.518, 5.734, 14.538], [-4.556, 2.806, 14.547], [-1.518, 2.805, 14.547], [-3.037, 4.27, 15.324], [-6.075, 4.27, 15.344], [-3.037, 1.366, 15.345], [-6.075, 1.364, 15.352], [-3.037, 5.721, 16.991], [-3.037, 2.817, 16.992], [-6.075, 5.722, 16.996], [-6.075, 2.817, 16.996], [-1.519, 1.365, 17.813], [-4.554, 1.365, 17.812], [-1.518, 4.269, 17.809], [-4.555, 4.269, 17.809], [-4.555, 5.721, 19.472], [-1.518, 5.721, 19.472], [-4.556, 2.817, 19.472], [-1.518, 2.817, 19.472], [-3.038, 1.365, 20.284], [-6.074, 1.365, 20.284], [-3.038, 4.268, 20.285], [-6.074, 4.268, 20.285], [-6.074, 5.72, 21.948], [-3.037, 5.72, 21.948], [-6.074, 2.817, 21.948], [-3.037, 2.817, 21.948], [-4.556, 1.364, 22.766], [-1.517, 1.364, 22.751], [-4.556, 4.268, 22.767], [-1.517, 4.268, 22.751], [-1.517, 5.716, 24.411], [-4.556, 5.72, 24.434], [-1.517, 2.821, 24.411], [-4.556, 2.817, 24.434]]}}, {"contact_face": "(10-12)", "contact_strains_percent": [4.3, 0.4], "area_angstrom2": 35.3, "formula": "C17Ga36O56W19", "electron_barrier_eV": 0.66, "hole_barrier_eV": 3.52, "interface_energy_J_per_m2": 2.25, "rough_electron_barriers_at_the_semiconductors_upper_and_lower_faces_from_the_field_in_its_middle_eV": [1.18, 0.14], "k_mesh": [6, 4, 1], "largest_force_eV_per_angstrom": 0.05, "relaxation_settled": true, "thickest_mixed_layer_angstrom": 0.0, "contact_atoms": 36, "contact_atoms_over_3.6_angstrom_from_the_semiconductors": 21, "structure_from_the_learned_potential": {"lattice_angstrom": [[0.0, 5.808, 0.0], [-6.077, 0.0, 0.0], [1.515, -0.331, 39.421]], "species": ["C", "C", "W", "W", "C", "C", "W", "W", "C", "C", "W", "W", "O", "O", "Ga", "Ga", "O", "O", "O", "O", "O", "O", "Ga", "Ga", "Ga", "Ga", "O", "O", "O", "O", "Ga", "Ga", "Ga", "Ga", "O", "O", "O", "O", "O", "O", "O", "O", "Ga", "Ga", "Ga", "Ga", "O", "O", "O", "O", "Ga", "Ga", "Ga", "Ga", "O", "O", "O", "O", "O", "O", "O", "O", "Ga", "Ga", "Ga", "Ga", "O", "O", "O", "O", "Ga", "Ga", "Ga", "Ga", "O", "O", "O", "O", "O", "O", "O", "O", "Ga", "Ga", "Ga", "Ga", "O", "O", "O", "O", "Ga", "Ga", "O", "Ga", "Ga", "O", "O", "O", "Ga", "O", "O", "O", "O", "Ga", "W", "C", "W", "W", "C", "C", "W", "W", "C", "C", "W", "W", "C", "C", "W", "W", "C", "C", "W", "W", "C", "C", "W", "W"], "cartesian_positions_angstrom": [[-4.551, 1.361, -17.638], [-1.513, 1.37, -17.619], [-3.028, 2.788, -16.761], [0.002, 2.788, -16.761], [-3.031, 4.991, -16.425], [0.008, 4.992, -16.425], [-4.552, 0.56, -15.575], [-1.515, 0.56, -15.519], [-1.514, 2.846, -15.2], [-4.552, 2.748, -15.179], [-5.973, 4.308, -14.437], [-3.125, 4.309, -14.435], [-1.509, 5.27, -13.566], [-4.548, 5.621, -13.456], [-1.515, 1.785, -13.151], [-4.554, 1.73, -13.075], [-3.066, 2.905, -12.825], [-6.041, 2.904, -12.825], [-1.519, 1.573, -11.184], [-4.557, 1.601, -11.113], [-4.556, 4.25, -10.876], [-1.518, 4.227, -10.878], [-3.043, 3.08, -10.798], [-6.07, 3.08, -10.799], [-1.516, 0.064, -10.048], [-4.555, 0.068, -10.012], [-0.008, 0.114, -9.02], [-3.026, 0.114, -9.02], [-3.037, 2.852, -8.916], [-0.002, 2.852, -8.916], [-4.558, 2.924, -7.854], [-1.519, 2.925, -7.852], [-0.002, 5.761, -7.048], [-3.036, 5.761, -7.048], [-4.556, 4.556, -7.053], [-1.518, 4.552, -7.04], [-4.557, 1.344, -6.895], [-1.518, 1.345, -6.89], [-3.039, 0.148, -5.075], [0.002, 0.148, -5.075], [-3.038, 2.77, -4.931], [0.0, 2.77, -4.931], [-1.519, 1.561, -4.864], [-4.557, 1.561, -4.864], [-3.038, 4.38, -4.054], [0.0, 4.38, -4.054], [-1.519, 4.423, -3.02], [-4.557, 4.423, -3.02], [-1.519, 1.426, -2.931], [-4.557, 1.426, -2.931], [0.0, 1.469, -1.897], [-3.038, 1.469, -1.897], [-1.519, 4.288, -1.087], [-4.557, 4.288, -1.087], [0.0, 3.079, -1.02], [-3.038, 3.079, -1.02], [0.0, 5.69, -0.913], [-3.038, 5.69, -0.913], [-1.519, 4.504, 0.913], [-4.557, 4.504, 0.913], [-1.519, 1.308, 1.02], [-4.557, 1.308, 1.02], [0.0, 0.099, 1.087], [-3.038, 0.099, 1.087], [-1.519, 2.918, 1.897], [-4.557, 2.918, 1.897], [0.0, 2.961, 2.931], [-3.038, 2.961, 2.931], [0.0, 5.772, 3.02], [-3.038, 5.772, 3.02], [-4.557, 0.006, 4.054], [-1.519, 0.006, 4.054], [0.0, 2.826, 4.864], [-3.038, 2.826, 4.864], [-4.557, 1.616, 4.931], [-1.519, 1.616, 4.931], [-4.558, 4.236, 5.056], [-1.518, 4.236, 5.056], [-6.076, 3.047, 6.879], [-3.038, 3.038, 6.881], [-3.039, 5.672, 6.978], [-0.001, 5.653, 7.026], [-4.549, 4.452, 7.032], [-1.531, 4.453, 7.032], [-6.075, 1.476, 7.864], [-3.036, 1.46, 7.874], [-4.562, 1.501, 8.924], [-1.512, 1.502, 8.924], [-4.535, 4.305, 8.975], [-1.543, 4.305, 8.975], [-0.001, 4.465, 9.909], [-3.039, 4.247, 10.054], [0.0, 0.212, 10.918], [-4.487, 1.333, 10.856], [-1.59, 1.332, 10.857], [-3.038, 0.062, 10.922], [-3.038, 2.676, 11.03], [-0.001, 2.944, 11.042], [-0.001, 3.303, 12.822], [-4.635, 1.481, 12.88], [-1.442, 1.481, 12.882], [-1.276, 4.724, 13.408], [-4.801, 4.724, 13.41], [-3.04, 1.846, 13.805], [-0.002, 0.428, 14.007], [-6.074, 2.661, 14.682], [-4.58, 4.065, 15.308], [-1.496, 4.066, 15.31], [-1.459, 0.452, 15.665], [-4.614, 0.454, 15.666], [-3.038, 1.841, 16.437], [-6.076, 1.846, 16.516], [-3.038, 4.032, 16.875], [-6.074, 4.057, 16.916], [-1.519, 5.476, 17.697], [-4.555, 5.476, 17.696], [-4.547, 1.832, 18.138], [-1.527, 1.832, 18.139], [-3.037, 3.256, 18.93], [-6.076, 3.267, 18.955], [-6.074, 5.439, 19.348], [-3.036, 5.431, 19.338], [-4.556, 1.065, 20.176], [-1.519, 1.065, 20.176], [-1.52, 3.235, 20.579], [-4.552, 3.235, 20.579], [-6.075, 4.671, 21.403], [-3.037, 4.672, 21.389]]}, "structure_relaxed_in_r2scan": {"lattice_angstrom": [[0.0, 5.808, 0.0], [-6.077, 0.0, 0.0], [1.518, -0.353, 39.423]], "species": ["C", "C", "W", "W", "C", "C", "W", "W", "C", "C", "W", "W", "O", "O", "Ga", "Ga", "O", "O", "O", "O", "O", "O", "Ga", "Ga", "Ga", "Ga", "O", "O", "O", "O", "Ga", "Ga", "Ga", "Ga", "O", "O", "O", "O", "O", "O", "O", "O", "Ga", "Ga", "Ga", "Ga", "O", "O", "O", "O", "Ga", "Ga", "Ga", "Ga", "O", "O", "O", "O", "O", "O", "O", "O", "Ga", "Ga", "Ga", "Ga", "O", "O", "O", "O", "Ga", "Ga", "Ga", "Ga", "O", "O", "O", "O", "O", "O", "O", "O", "Ga", "Ga", "Ga", "Ga", "O", "O", "O", "O", "Ga", "Ga", "O", "Ga", "Ga", "O", "O", "O", "Ga", "O", "O", "O", "O", "Ga", "W", "C", "W", "W", "C", "C", "W", "W", "C", "C", "W", "W", "C", "C", "W", "W", "C", "C", "W", "W", "C", "C", "W", "W"], "cartesian_positions_angstrom": [[-4.556, 1.349, -17.63], [-1.518, 1.372, -17.608], [-3.033, 2.787, -16.77], [-0.003, 2.787, -16.77], [-3.025, 4.979, -16.412], [-0.011, 4.979, -16.412], [-4.556, 0.556, -15.598], [-1.518, 0.593, -15.542], [-1.518, 2.831, -15.231], [-4.556, 2.761, -15.172], [-5.97, 4.306, -14.45], [-3.141, 4.306, -14.45], [-1.518, 5.212, -13.58], [-4.556, 5.569, -13.431], [-1.518, 1.8, -13.197], [-4.556, 1.722, -13.11], [-3.062, 2.898, -12.79], [-6.05, 2.898, -12.79], [-1.519, 1.588, -11.12], [-4.556, 1.597, -11.075], [-4.557, 4.234, -10.814], [-1.519, 4.232, -10.824], [-3.038, 3.061, -10.812], [-6.076, 3.061, -10.812], [-1.519, 0.072, -10.028], [-4.557, 0.066, -10.006], [-0.005, 0.109, -8.985], [-3.032, 0.109, -8.985], [-3.035, 2.861, -8.894], [-0.002, 2.861, -8.894], [-4.556, 2.928, -7.86], [-1.518, 2.929, -7.855], [-0.0, 5.757, -7.046], [-3.036, 5.757, -7.046], [-4.556, 4.548, -7.006], [-1.518, 4.546, -6.996], [-4.557, 1.347, -6.872], [-1.518, 1.347, -6.868], [-3.039, 0.156, -5.048], [0.001, 0.156, -5.048], [-3.038, 2.77, -4.931], [0.0, 2.77, -4.931], [-1.519, 1.561, -4.864], [-4.557, 1.561, -4.864], [-3.038, 4.38, -4.054], [0.0, 4.38, -4.054], [-1.519, 4.423, -3.02], [-4.557, 4.423, -3.02], [-1.519, 1.426, -2.931], [-4.557, 1.426, -2.931], [0.0, 1.469, -1.897], [-3.038, 1.469, -1.897], [-1.519, 4.288, -1.087], [-4.557, 4.288, -1.087], [0.0, 3.079, -1.02], [-3.038, 3.079, -1.02], [0.0, 5.69, -0.913], [-3.038, 5.69, -0.913], [-1.519, 4.504, 0.913], [-4.557, 4.504, 0.913], [-1.519, 1.308, 1.02], [-4.557, 1.308, 1.02], [0.0, 0.099, 1.087], [-3.038, 0.099, 1.087], [-1.519, 2.918, 1.897], [-4.557, 2.918, 1.897], [0.0, 2.961, 2.931], [-3.038, 2.961, 2.931], [0.0, 5.772, 3.02], [-3.038, 5.772, 3.02], [-4.557, 0.006, 4.054], [-1.519, 0.006, 4.054], [0.0, 2.826, 4.864], [-3.038, 2.826, 4.864], [-4.557, 1.616, 4.931], [-1.519, 1.616, 4.931], [-4.557, 4.227, 5.029], [-1.52, 4.227, 5.029], [-6.076, 3.05, 6.859], [-3.038, 3.044, 6.864], [-3.038, 5.674, 6.954], [0.0, 5.66, 6.979], [-4.55, 4.456, 7.031], [-1.526, 4.455, 7.031], [-6.076, 1.471, 7.86], [-3.038, 1.46, 7.877], [-4.566, 1.5, 8.902], [-1.51, 1.5, 8.903], [-4.543, 4.318, 8.955], [-1.534, 4.318, 8.955], [0.0, 4.461, 9.924], [-3.038, 4.264, 10.034], [0.0, 0.226, 10.884], [-4.491, 1.348, 10.864], [-1.586, 1.348, 10.864], [-3.038, 0.08, 10.881], [-3.038, 2.682, 10.964], [0.0, 2.945, 11.037], [0.001, 3.273, 12.845], [-4.63, 1.496, 12.856], [-1.447, 1.496, 12.856], [-1.269, 4.729, 13.396], [-4.807, 4.729, 13.396], [-3.038, 1.786, 13.819], [0.0, 0.406, 14.067], [-6.076, 2.699, 14.707], [-4.595, 4.08, 15.309], [-1.481, 4.08, 15.309], [-1.436, 0.447, 15.694], [-4.64, 0.447, 15.694], [-3.038, 1.82, 16.482], [-6.076, 1.838, 16.534], [-3.038, 3.997, 16.861], [-6.076, 4.039, 16.945], [-1.522, 5.447, 17.72], [-4.554, 5.447, 17.72], [-4.546, 1.813, 18.133], [-1.529, 1.813, 18.133], [-3.038, 3.239, 18.938], [-6.076, 3.25, 18.976], [-6.076, 5.434, 19.352], [-3.038, 5.435, 19.356], [-4.554, 1.041, 20.179], [-1.521, 1.041, 20.179], [-1.522, 3.23, 20.585], [-4.554, 3.23, 20.585], [-6.076, 4.66, 21.4], [-3.038, 4.658, 21.385]]}}, {"contact_face": "(10-12)", "contact_strains_percent": [5.0, -0.3], "area_angstrom2": 35.3, "formula": "C18Ga35O54W20", "electron_barrier_eV": 0.33, "hole_barrier_eV": 3.86, "interface_energy_J_per_m2": 2.61, "rough_electron_barriers_at_the_semiconductors_upper_and_lower_faces_from_the_field_in_its_middle_eV": [0.62, 0.04], "k_mesh": [6, 4, 1], "largest_force_eV_per_angstrom": 0.072, "relaxation_settled": true, "thickest_mixed_layer_angstrom": 0.0, "contact_atoms": 38, "contact_atoms_over_3.6_angstrom_from_the_semiconductors": 23, "structure_from_the_learned_potential": {"lattice_angstrom": [[0.0, 5.808, 0.0], [-6.077, 0.0, 0.0], [-2.753, -0.027, 38.961]], "species": ["C", "C", "W", "W", "C", "C", "W", "W", "C", "C", "W", "W", "O", "O", "Ga", "O", "O", "Ga", "Ga", "O", "O", "O", "Ga", "O", "O", "Ga", "Ga", "Ga", "O", "O", "O", "O", "Ga", "Ga", "Ga", "Ga", "O", "O", "O", "O", "O", "O", "O", "O", "Ga", "Ga", "Ga", "Ga", "O", "O", "O", "O", "Ga", "Ga", "Ga", "Ga", "O", "O", "O", "O", "O", "O", "O", "O", "Ga", "Ga", "Ga", "Ga", "O", "O", "O", "O", "Ga", "Ga", "Ga", "Ga", "O", "O", "O", "O", "O", "O", "O", "O", "Ga", "Ga", "Ga", "Ga", "O", "O", "O", "O", "Ga", "Ga", "Ga", "O", "O", "O", "O", "Ga", "O", "W", "W", "C", "C", "W", "W", "C", "C", "W", "W", "C", "C", "W", "W", "C", "C", "W", "W", "C", "C", "W", "W", "C", "C", "W", "W"], "cartesian_positions_angstrom": [[-3.132, 0.033, -18.157], [-3.139, 2.934, -18.141], [-1.639, 1.481, -17.315], [-1.644, 4.385, -17.316], [-5.44, 4.385, -16.958], [-5.441, 1.487, -16.925], [-3.954, 0.026, -16.158], [-3.949, 2.938, -16.129], [-1.656, 0.035, -15.706], [-1.672, 2.925, -15.695], [-0.181, 4.366, -14.909], [-0.18, 1.489, -14.84], [-4.179, 4.413, -14.667], [-4.107, 1.464, -14.657], [-2.464, 1.335, -13.534], [-5.944, -0.003, -13.38], [-0.05, 2.945, -13.377], [-1.885, 4.395, -13.042], [-4.254, 5.306, -12.724], [-2.994, 2.925, -12.704], [-1.422, 4.265, -11.118], [-4.628, 4.343, -11.077], [-6.071, 2.849, -10.941], [-1.468, 1.575, -10.996], [-4.608, 1.557, -10.973], [-3.049, 2.726, -10.853], [-1.488, -0.007, -10.047], [-4.582, 0.024, -9.889], [-2.999, 0.035, -9.011], [-6.067, 2.91, -8.982], [-3.041, 2.907, -8.975], [-0.037, 0.041, -8.947], [-1.507, 2.913, -7.9], [-4.564, 2.916, -7.882], [-3.027, 5.734, -7.024], [-0.01, 5.724, -7.006], [-4.55, 4.529, -7.022], [-1.526, 4.504, -6.996], [-4.552, 1.334, -6.925], [-1.524, 1.342, -6.918], [-3.043, 0.154, -5.066], [0.006, 0.153, -5.067], [-3.038, 2.77, -4.931], [0.0, 2.77, -4.931], [-1.519, 1.561, -4.864], [-4.557, 1.561, -4.864], [-3.038, 4.38, -4.054], [0.0, 4.38, -4.054], [-1.519, 4.423, -3.02], [-4.557, 4.423, -3.02], [-1.519, 1.426, -2.931], [-4.557, 1.426, -2.931], [0.0, 1.469, -1.897], [-3.038, 1.469, -1.897], [-1.519, 4.288, -1.087], [-4.557, 4.288, -1.087], [0.0, 3.079, -1.02], [-3.038, 3.079, -1.02], [0.0, 5.69, -0.913], [-3.038, 5.69, -0.913], [-1.519, 4.504, 0.913], [-4.557, 4.504, 0.913], [-1.519, 1.308, 1.02], [-4.557, 1.308, 1.02], [0.0, 0.099, 1.087], [-3.038, 0.099, 1.087], [-1.519, 2.918, 1.897], [-4.557, 2.918, 1.897], [0.0, 2.961, 2.931], [-3.038, 2.961, 2.931], [0.0, 5.772, 3.02], [-3.038, 5.772, 3.02], [-4.557, 0.006, 4.054], [-1.519, 0.006, 4.054], [0.0, 2.826, 4.864], [-3.038, 2.826, 4.864], [-4.557, 1.616, 4.931], [-1.519, 1.616, 4.931], [-4.55, 4.236, 5.073], [-1.524, 4.232, 5.053], [-0.019, 3.047, 6.881], [-3.023, 3.04, 6.909], [-0.019, 5.649, 6.972], [-3.02, 5.668, 7.017], [-4.55, 4.466, 7.032], [-1.527, 4.439, 7.031], [-0.049, 1.455, 7.812], [-3.005, 1.465, 7.898], [-4.603, 1.48, 8.824], [-4.549, 4.334, 8.97], [-1.484, 1.485, 8.992], [-1.507, 4.326, 9.014], [-6.054, 4.359, 9.973], [-3.032, 4.356, 10.044], [-4.539, 1.46, 10.695], [-3.124, 0.189, 10.846], [-3.122, 2.724, 10.871], [-5.955, 0.112, 11.042], [-5.956, 2.8, 11.049], [-1.691, 1.456, 10.969], [-1.598, 4.36, 12.401], [-0.284, 2.901, 13.09], [-0.279, 5.816, 13.091], [-4.238, 5.83, 13.544], [-4.236, 2.888, 13.55], [-2.742, 4.359, 14.177], [-2.78, 1.454, 14.208], [-0.425, 1.455, 14.652], [-0.382, 4.361, 14.696], [-4.986, 5.813, 15.503], [-4.987, 2.908, 15.504], [-2.741, 5.81, 15.882], [-2.741, 2.911, 15.883], [-1.25, 4.36, 16.7], [-1.248, 1.456, 16.687], [-5.042, 1.456, 17.152], [-5.036, 4.362, 17.158], [-3.544, 5.813, 17.939], [-3.545, 2.908, 17.938], [-1.279, 2.908, 18.341], [-1.28, 5.814, 18.341], [-5.855, 1.457, 19.166], [-5.856, 4.36, 19.166], [-3.59, 4.362, 19.583], [-3.587, 1.457, 19.583], [-2.092, 2.91, 20.377], [-2.091, 5.814, 20.38]]}, "structure_relaxed_in_r2scan": {"lattice_angstrom": [[0.0, 5.808, 0.0], [-6.077, 0.0, 0.0], [-2.817, -0.007, 38.851]], "species": ["C", "C", "W", "W", "C", "C", "W", "W", "C", "C", "W", "W", "O", "O", "Ga", "O", "O", "Ga", "Ga", "O", "O", "O", "Ga", "O", "O", "Ga", "Ga", "Ga", "O", "O", "O", "O", "Ga", "Ga", "Ga", "Ga", "O", "O", "O", "O", "O", "O", "O", "O", "Ga", "Ga", "Ga", "Ga", "O", "O", "O", "O", "Ga", "Ga", "Ga", "Ga", "O", "O", "O", "O", "O", "O", "O", "O", "Ga", "Ga", "Ga", "Ga", "O", "O", "O", "O", "Ga", "Ga", "Ga", "Ga", "O", "O", "O", "O", "O", "O", "O", "O", "Ga", "Ga", "Ga", "Ga", "O", "O", "O", "O", "Ga", "Ga", "Ga", "O", "O", "O", "O", "Ga", "O", "W", "W", "C", "C", "W", "W", "C", "C", "W", "W", "C", "C", "W", "W", "C", "C", "W", "W", "C", "C", "W", "W", "C", "C", "W", "W"], "cartesian_positions_angstrom": [[-3.123, 0.012, -18.052], [-3.134, 2.913, -18.047], [-1.613, 1.461, -17.223], [-1.622, 4.366, -17.23], [-5.419, 4.365, -16.856], [-5.424, 1.467, -16.83], [-3.968, 0.008, -16.071], [-3.958, 2.922, -16.05], [-1.64, 0.014, -15.634], [-1.663, 2.902, -15.604], [-0.168, 4.352, -14.83], [-0.166, 1.473, -14.762], [-4.173, 4.386, -14.569], [-4.119, 1.464, -14.588], [-2.46, 1.408, -13.555], [-5.932, -0.018, -13.294], [-0.045, 2.931, -13.183], [-1.865, 4.366, -12.999], [-4.21, 5.275, -12.726], [-3.044, 2.944, -12.637], [-1.448, 4.25, -11.041], [-4.636, 4.337, -11.039], [-6.061, 2.837, -11.08], [-1.477, 1.585, -10.929], [-4.595, 1.582, -10.906], [-3.04, 2.739, -10.796], [-1.492, -0.005, -10.017], [-4.595, 0.025, -9.898], [-3.018, 0.022, -8.982], [-6.07, 2.934, -8.962], [-3.042, 2.932, -8.912], [-0.034, 0.023, -8.913], [-1.49, 2.922, -7.895], [-4.584, 2.926, -7.883], [-3.031, 5.732, -7.03], [-0.011, 5.725, -7.004], [-4.555, 4.528, -6.972], [-1.526, 4.509, -6.953], [-4.556, 1.337, -6.888], [-1.524, 1.34, -6.881], [-3.039, 0.16, -5.038], [0.0, 0.162, -5.033], [-3.038, 2.77, -4.931], [0.0, 2.77, -4.931], [-1.519, 1.561, -4.864], [-4.557, 1.561, -4.864], [-3.038, 4.38, -4.054], [0.0, 4.38, -4.054], [-1.519, 4.423, -3.02], [-4.557, 4.423, -3.02], [-1.519, 1.426, -2.931], [-4.557, 1.426, -2.931], [0.0, 1.469, -1.897], [-3.038, 1.469, -1.897], [-1.519, 4.288, -1.087], [-4.557, 4.288, -1.087], [0.0, 3.079, -1.02], [-3.038, 3.079, -1.02], [0.0, 5.69, -0.913], [-3.038, 5.69, -0.913], [-1.519, 4.504, 0.913], [-4.557, 4.504, 0.913], [-1.519, 1.308, 1.02], [-4.557, 1.308, 1.02], [0.0, 0.099, 1.087], [-3.038, 0.099, 1.087], [-1.519, 2.918, 1.897], [-4.557, 2.918, 1.897], [0.0, 2.961, 2.931], [-3.038, 2.961, 2.931], [0.0, 5.772, 3.02], [-3.038, 5.772, 3.02], [-4.557, 0.006, 4.054], [-1.519, 0.006, 4.054], [0.0, 2.826, 4.864], [-3.038, 2.826, 4.864], [-4.557, 1.616, 4.931], [-1.519, 1.616, 4.931], [-4.547, 4.226, 5.04], [-1.524, 4.222, 5.024], [-0.009, 3.047, 6.855], [-3.018, 3.039, 6.881], [-0.005, 5.643, 6.936], [-3.016, 5.658, 6.979], [-4.544, 4.455, 7.04], [-1.515, 4.436, 7.038], [-0.033, 1.446, 7.804], [-3.002, 1.453, 7.885], [-4.588, 1.477, 8.802], [-4.546, 4.335, 8.966], [-1.48, 1.473, 8.94], [-1.493, 4.335, 8.993], [-6.052, 4.352, 9.988], [-3.017, 4.351, 10.046], [-4.522, 1.453, 10.688], [-3.1, 0.191, 10.808], [-3.103, 2.713, 10.833], [-5.963, 0.135, 10.997], [-5.961, 2.769, 11.008], [-1.66, 1.453, 10.953], [-1.545, 4.359, 12.388], [-0.25, 2.894, 13.109], [-0.252, 5.824, 13.107], [-4.274, 5.856, 13.543], [-4.275, 2.863, 13.544], [-2.749, 4.36, 14.171], [-2.8, 1.456, 14.233], [-0.481, 1.455, 14.647], [-0.456, 4.36, 14.704], [-5.036, 5.806, 15.513], [-5.037, 2.914, 15.515], [-2.798, 5.806, 15.863], [-2.798, 2.914, 15.864], [-1.291, 4.36, 16.71], [-1.293, 1.456, 16.695], [-5.075, 1.456, 17.144], [-5.074, 4.36, 17.149], [-3.589, 5.811, 17.936], [-3.588, 2.909, 17.936], [-1.316, 2.908, 18.334], [-1.318, 5.813, 18.334], [-5.903, 1.456, 19.161], [-5.904, 4.36, 19.161], [-3.639, 4.359, 19.58], [-3.637, 1.456, 19.577], [-2.132, 2.907, 20.373], [-2.135, 5.814, 20.371]]}}], "notes_on_the_results": {"notes": ["in cell 1 the two interfaces together hold much more O than the semiconductor's formula gives, as the search could add and remove atoms; a real contact with less O to draw on could have another barrier", "at electron barriers under 0.31 eV the Fermi level is inside r²SCAN's own conduction band, whose electrons may hold the barrier up", "the search could add or remove atoms at the chemical potentials given, as if from a reservoir, and the interface energy includes what that gained; had the two crystals been their only source, with pure elements left over, the same cells would give 3.06 J/m², or less if those elements reacted in turn", "the valence edge is the highest level on the k-mesh, without spin–orbit coupling, so the gap and the hole barrier may be a little over this method's converged values"]}, "run_times": ["structure search with the learned potential PET-MAD, 7 runs (125 to 244 atoms): 417 to 1,424 s each on 16 vCPUs (AMD EPYC, Intel Xeon).", "r²SCAN relaxation, 3 runs (127 to 132 atoms): 96 to 108 s each on 16 vCPUs (AMD EPYC).", "r²SCAN single point (132 atoms): 344 s on 16 vCPUs (AMD EPYC).", "r²SCAN single point, 2 runs (127 to 128 atoms): 106 to 123 s each on 16 vCPUs (AMD EPYC)."]}